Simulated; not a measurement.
{"formula": "LiHF2", "space_group": "R-3m", "property": "large polarons", "method": {"name": "r²SCAN, by Fröhlich's model and Feynman's solution of it, from the band masses, the Born charges and the vibrations at Γ", "program": "dft", "known_error": "In our tests on six simple semiconductors and halides, the electrons' coupling lay within 20% of the value that follows from measurements in five (listed by Devreese, arXiv:cond-mat/0004497) and was half of it in CuCl (whose measured phonon we took from memory), and holes, edges of d or f bands and compounds of Pb, Bi or Po weren't tested."}, "notes": ["Masses are in electron masses, at the polar phonons' energy from each band edge, and α is the Fröhlich coupling. The model leaves out short-range forces, which can trap a carrier whatever its α.", "Here k is in the reciprocal vectors of the cell that is given.", "The remaining notes are on the crystal's structure and ground state.", "The gap of a halide in r²SCAN is typically 25 to 35% too narrow, by our tests."], "structure": {"cell": {"a": 2.959, "c": 13.106}, "sites": [["Li", "3a", 0, 0, 0], ["H", "3b", 0, 0, 0.5], ["F", "6c", 0, 0, 0.4134]], "relaxed_in": "r²SCAN", "starting_structure": "a calculated one from the Materials Project"}, "values": {"electron_frohlich_coupling": 4.23, "electron_polaron_binding_meV": 496, "electron_polaron_mass_m_e": 2.1, "hole_frohlich_coupling": 11.9, "hole_polaron_binding_meV": null, "hole_polaron_mass_m_e": null, "mean_longitudinal_polar_phonon_meV": 110}, "ground_state": {"method": "r²SCAN", "program": "dft", "energy_above_hull_meV_per_atom": 0, "magnetic_order": "none"}, "notes_on_the_results": {"notes": ["ε∞ is 1.88 and ε₀ is 10.9, and 1/ε∞ − 1/ε₀, as a mean over directions, is 0.417. The longitudinal polar modes that screen most lie between 61 and 266 meV. One mean stands for them only roughly.", "Electrons, at Γ: the conductivity mass is 0.75, and α uses ⟨√m⟩² = 0.75. Summed over the polar modes, α is 4.23, and with a mean phonon of 110 meV the length √(ħ/2mω) is 6.8 Å. The polaron is bound by 496 meV, and its mass is 2.1.", "Holes, at the zone-boundary point k = (0, 0, 1.5): the conductivity mass is 5.3, and α uses ⟨√m⟩² = 6.0, over 2 bands. Summed over the polar modes, α is 11.89, and with a mean phonon of 110 meV the length √(ħ/2mω) is 2.4 Å. The polaron is bound by 1970 meV, and its mass is 2100. The bands' mixing, which is left out, would make the polaron heavier. By direction and band, the masses run from about 1.9 to 26 or more, so one mass stands for them only roughly. The polaron's binding and mass count as no value, since so strongly coupled a carrier may well trap itself and hop, which a large polaron's model doesn't describe. Another valley at a point near k = (0.06, 0.06, 0), 0.13 eV further from the gap, is left out."]}, "run_times": {"this_property": ["r²SCAN DFPT Γ-point phonons, permittivity and Born charges with their ground state (4 atoms, 256 k-points, further k-points of its own for the field's response): 10 s on 4 vCPUs (Intel Xeon).", "r²SCAN single point with band energies, 5 runs (4 atoms, 256 k-points): from 3 s to 5 s (both of those: bands at 8 k-points) on 4 vCPUs (Intel Xeon), summing to 20 s.", "Together these used 2.0 vCPU-minutes."]}}